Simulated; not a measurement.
{"formula": "CuCoO2", "space_group": "R-3m", "property": "band gap", "method": {"name": "HSE06, without phonons or spin–orbit coupling, but for the values that name the coupling", "program": "dft", "known_error": "In our tests on eight compounds of Cr, Fe, Co or Ni without moments, HSE06's gap was always wider than the measured one, by 0.5 to 2.3 eV, about as much as it lay above plain r²SCAN's."}, "notes": ["If this gap lies between the filled and the empty d levels of Co, HSE06 may overstate it, since in pyrite it sets such levels over 1 eV farther apart than GW does (Zhang and Jiang, 2021, Front. Chem. 9, 747972).", "HSE06's band edges were sought on its k-mesh, at points where the ground state's bands lie at or near their edges, and where its own levels pointed to a narrower gap. So a place that symmetry doesn't fix is usually taken from those bands, and is only rough.", "Coordinates of k are in the reciprocal axes of the conventional cell."], "caution": "The crystal's structure or ground state is in some doubt; see the notes after the results.", "structure": {"cell": {"a": 2.837, "c": 16.889}, "sites": [["Cu", "3a", 0, 0, 0], ["Co", "3b", 0, 0, 0.5], ["O", "6c", 0, 0, 0.1088]], "relaxed_in": "r²SCAN+U (U = 2.3 eV on Co)", "starting_structure": "a calculated one from the Materials Project"}, "values": {"band_gap_eV": 2.43, "gap_type": "indirect", "valence_top_at": "near k = (0.3, 0.3, 1.5)", "conduction_bottom_at": "near k = (0, 0.32, 0.94)", "least_direct_gap_eV": 3.21, "least_direct_gap_at": "near k = (0.01, 0.4, 0.93)", "band_gap_with_spin_orbit_eV": 2.42}, "ground_state": {"method": "r²SCAN+U", "program": "dft", "energy_above_hull_meV_per_atom": 0, "band_gap_eV": 1.33, "magnetic_order": "none"}, "notes_on_the_results": {"notes": ["The gap with spin–orbit coupling is HSE06's, less the 0.01 eV that the coupling takes from the gap in r²SCAN on this structure.", "The remaining notes are on the crystal's structure and ground state.", "One compound that might be among its lowest competing phases, Cu₅Co₁₉O₃₂ (structure by analogy, space group R3m, with 56 atoms in its primitive cell), went uncalculated, so the energy above the hull may be too low."]}, "run_times": {"this_property": ["HSE06 single point with band energies (4 atoms, 400 k-points, bands at 7 k-points): 10 s on 16 vCPUs (Intel Xeon).", "r²SCAN single point, 2 runs (4 atoms): 4 s (256 k-points) and 7 s (1,323 k-points) on 4 vCPUs (Intel Xeon).", "r²SCAN single point with band energies, 3 runs (4 atoms, 256 k-points): from 4 s (bands at 37 k-points) to 7 s (bands at 158 k-points) on 4 vCPUs (Intel Xeon), summing to 16 s.", "r²SCAN+SOC single point with band energies (4 atoms, 256 k-points, with a search for the band edges over many further k-points): 8 s on 4 vCPUs (Intel Xeon).", "Together these used 5.0 vCPU-minutes.", "Of these, the runs added for a hybrid functional (methods run: HSE06) used 2.7 vCPU-minutes.", "Of these, the runs added for a study of the band edges with spin–orbit coupling (methods run: r²SCAN, r²SCAN+SOC) used 2.3 vCPU-minutes.", "A calculation may also rest on runs that weren't added for it."]}}